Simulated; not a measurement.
{"formula": "K2AuAt", "space_group": "P2_1/m", "property": "spin–orbit splittings at the band edges", "method": {"name": "r²SCAN with spin–orbit coupling", "program": "dft", "known_error": "In our tests on 11 semiconductors with no atom heavier than tellurium, r²SCAN's split-off energies were typically 5% under the measured ones (in Carrier and Wei, arXiv:cond-mat/0403409), while its gaps are usually too narrow, and its spin splittings have had only one test against measurement (Sakano et al., arXiv:1205.3005)."}, "notes": ["The bands, and so the gap, were made self-consistent with spin–orbit coupling, with no atom moved.", "The crystal has an inversion, which with time reversal keeps every level twofold, so no band's spins are split.", "Coordinates of k are in the reciprocal axes of the conventional cell.", "The remaining notes are on the crystal's structure and ground state.", "Nearly all the compounds of At from which the hull is built are copies of like elements' compounds, so a missing competing phase is likelier than usual.", "Spin–orbit coupling, left out unless a result names it, is strong in At. In our r²SCAN tests it raised four astatides' formation energies by 0.2 eV per At atom, lowered KAtF₄'s by as much, and narrowed the astatides' gaps by up to 0.9 eV.", "The gap in r²SCAN+rVV10 is typically 20 to 30% too narrow, by our tests."], "values": {"r²SCAN_gap_without_the_coupling_eV": 1.48, "r²SCAN_gap_with_the_coupling_eV": 1.4, "valence_top_at": "near k = (0.15, 0, −0.36)", "conduction_bottom_at": "near k = (0.5, 0.35, −0.5)", "valence_spin_splitting_meV": 0, "valence_spin_splitting_coefficient_α_eV_Å": 0, "conduction_spin_splitting_meV": 0, "conduction_spin_splitting_coefficient_α_eV_Å": 0}, "structure": {"cell": {"a": 6.816, "b": 4.925, "c": 9.257, "beta": 102.94}, "sites": [["K", "2e", 0.1722, 0.25, 0.1331], ["K", "2e", 0.3048, 0.25, 0.6949], ["Au", "2e", 0.6187, 0.25, 0.0347], ["At", "2e", 0.7777, 0.25, 0.5971]], "relaxed_in": "r²SCAN+rVV10", "starting_structure": "a guess, made by putting other elements into another crystal's structure, with its cell estimated from like compounds, by learned potentials and a fit to DFT's volumes"}, "ground_state": {"method": "r²SCAN+rVV10", "program": "dft", "energy_above_hull_meV_per_atom": 45, "magnetic_order": "none"}, "notes_on_the_results": {"notes": ["Without the coupling, neither edge is a threefold level that lies clear of the other bands, so no split-off energy is given."]}, "run_times": {"this_property": ["r²SCAN single point, 2 runs (8 atoms): 18 s (36 k-points) and 34 s (120 k-points) on 4 vCPUs (Intel Xeon).", "r²SCAN single point with band energies, 3 runs (8 atoms, 36 k-points): from 38 s (bands at 62 k-points) to 41 s (bands at 80 k-points) on 4 vCPUs (Intel Xeon), summing to 2.0 min.", "r²SCAN+SOC single point with band energies (8 atoms, 36 k-points, with a search for the band edges over many further k-points): 9.5 min on 16 vCPUs (Intel Xeon).", "Together these used 2.7 vCPU-hours."]}}